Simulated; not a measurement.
{"formula": "UO3", "space_group": "Pm-3m", "property": "band gap", "method": {"name": "HSE06, without phonons or spin–orbit coupling, but for the values that name the coupling", "program": "dft", "known_error": "In our three tests on gaps that end in an empty f level, HSE06 without spin–orbit coupling lay 0 to 1.1 eV above the measured optical gap."}, "notes": ["The change that spin–orbit coupling makes to the gap is from HSE06 made self-consistent with it.", "The remaining notes are on the crystal's structure and ground state.", "A real form can lie above another if it is made at high pressure or temperature. DFT can also misrank two forms, as r²SCAN puts rutile above anatase, and hcp Co above bcc."], "caution": "The crystal's structure or ground state is in some doubt; see the notes after the results.", "structure": {"cell": {"a": 4.14}, "sites": [["U", "1a", 0, 0, 0], ["O", "3d", 0.5, 0, 0]], "relaxed_in": "r²SCAN", "starting_structure": "a measured one from the Crystallography Open Database"}, "values": {"band_gap_eV": 3.24, "gap_type": "indirect", "valence_top_at": "Γ", "conduction_bottom_at": "R", "least_direct_gap_eV": 3.6, "least_direct_gap_at": "R", "band_gap_with_spin_orbit_eV": 2.39, "least_direct_gap_with_spin_orbit_eV": 3.09}, "measured": ["Measured: band gap 2.17 eV (experimental value quoted from Idriss).", "Measured on UO3 (P21): band gap 2.17 eV (experimental value quoted from Idriss)."], "ground_state": {"method": "r²SCAN", "program": "dft", "energy_above_hull_meV_per_atom": 19, "band_gap_eV": 1.84, "band_gap_with_spin_orbit_eV": 1.0, "magnetic_order": "none"}, "notes_on_the_results": {"notes": ["The remaining notes are on the crystal's structure and ground state.", "The crystal lies 19 meV per atom above another structure of this formula, one from our own calculations in space group I4/mmm."]}, "run_times": {"this_property": ["HSE06 single point, 2 runs (4 atoms): 7 s (128 k-points) and 18 s (54 k-points) on 16 vCPUs (AMD EPYC).", "HSE06+SOC single point (4 atoms, 54 k-points): 11 s on 16 vCPUs (AMD EPYC).", "Together these used 9.6 vCPU-minutes."]}}